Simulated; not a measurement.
{"formula": "FePd2Cu5", "space_group": "Pbam", "property": "Bader charges", "method": {"name": "r²SCAN, with Bader's analysis of the density", "program": "our DFT code", "known_error": "In our tests on over 100 crystals, our DFT code's and VASP's mean charges of an element differed by 0.01 e in the median, and by about 0.3 e at most, in perchlorates, where our DFT code's match a calculation with all the electrons."}, "notes": ["A Bader charge is not an oxidation state: in a salt it's usually smaller, and in an alloy it also counts how the atoms share the space.", "Our own script averages the atoms' charges, and gives any maximum of the density on a bond between two like atoms of a non-metal or metalloid to those atoms.", "Electrons between the atoms, as in an electride, count as an atom's unless the density has a maximum there.", "The remaining notes are on the crystal's structure and ground state.", "r²SCAN puts the magnetic metals Cr, Fe and Co too low in energy beside many of their compounds, so one that has been made can seem unstable, most of all where that element is among its competing phases.", "r²SCAN can give a metal moments that are too large, or that the real one lacks, and can choose the wrong order."], "values": {"mean_charges_e": {"Fe": 0.66, "Pd": -0.49, "Cu": 0.07}, "mean_basin_volumes_Å3": {"Fe": 10.8, "Pd": 15.9, "Cu": 11.5}}, "structure": {"cell": {"a": 5.225, "b": 10.491, "c": 3.662}, "sites": [["Fe", "2a", 0, 0, 0], ["Pd", "4h", 0.2413, 0.1227, 0.5], ["Cu", "2c", 0, 0.5, 0], ["Cu", "4g", 0.0071, 0.7498, 0], ["Cu", "4h", 0.2401, 0.3722, 0.5]], "relaxed_in": "r²SCAN", "starting_structure": "a calculated one from the Alexandria database"}, "ground_state": {"method": "r²SCAN", "program": "our DFT code", "energy_above_hull_meV_per_atom": 38, "magnetic_order": "ferromagnetic"}, "run_times": {"this_property": ["Our DFT code, r²SCAN single point with Bader charges (16 atoms, 448 k-points, spin-polarised): 46 s on 16 vCPUs (AMD EPYC)."]}}